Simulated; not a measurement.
{"formula": "AlSiP", "space_group": "P3m1", "property": "lattice thermal conductivity", "of": {"temperature_K": 300}, "method": {"name": "the phonons' Boltzmann equation with three-phonon, four-phonon and isotope scattering, and wave-like tunnelling between branches, on forces from r²SCAN", "program": "The DFT code, phono3py 4.13 and FourPhonon 1.3, with our own scripts for the force constants", "known_error": "In our test of r²SCAN near 300 K on 44 crystals that are bonded in three dimensions, it lay typically 13% above single crystals' measured values and 50% above polycrystals', and one in ten was off by a factor of 2."}, "notes": ["The crystal is taken as perfectly ordered, and any mixing of its elements on one kind of site, as in a solid solution, would usually lower the conductivity, and greatly if their masses differ widely.", "The conductivity is a mean over directions, for the perfect lattice as it is at 0 K, whether or not that survives to this temperature.", "The force constants were fitted to the forces in 186 randomly displaced supercells, with Born charges found by perturbation theory with r²SCAN.", "The strongest bonds set the cubic forces' share, which says little of a loosely held atom.", "The carriers' medians are weighted by the heat that each mode carries, and that of the free path needn't be the product of the other two. These medians follow whichever modes still carry the heat, so more scattering can raise them.", "Branches are counted from the lowest at each wavevector.", "The phonons' mesh has 2,023 wavevectors, and a listed mode's share of the heat is that of all its equivalent wavevectors together. The modes nearest Γ also stand for the longer waves that the mesh misses, so their shares, and those of the lowest frequencies, depend on the mesh.", "The grains' walls are taken to scatter every phonon. The values by axis within one grain have the bulk crystal's tunnelling.", "An element's sites are numbered in the order in which the structure lists them.", "Wavevectors q are in the reciprocal axes of the conventional cell.", "The remaining notes are on the crystal's structure and ground state.", "The gap in r²SCAN is typically 20 to 30% too narrow, by our tests."], "structure": {"cell": {"a": 3.865, "c": 9.527}, "sites": [["Al", "1a", 0, 0, 0], ["Al", "1b", "1/3", "2/3", 0.3331], ["Si", "1a", 0, 0, 0.7401], ["Si", "1c", "2/3", "1/3", 0.6586], ["P", "1b", "1/3", "2/3", 0.0863], ["P", "1c", "2/3", "1/3", 0.4181]], "relaxed_in": "r²SCAN", "starting_structure": "a calculated one from the Alexandria database"}, "values": {"conductivity_W_per_m_K": 93, "conductivity_by_axis_W_per_m_K": {"a": 97, "b": 97, "c": 84}, "isotopically_pure_conductivity_W_per_m_K": 94, "conductivity_in_100_nm_grains_W_per_m_K": 32, "conductivity_by_axis_within_one_100_nm_grain_W_per_m_K": {"a": 35, "b": 35, "c": 26}, "frequency_below_which_heat_is_carried_in_100_nm_grains_cm-1": {"50%": 154, "90%": 283}, "percent_of_heat_by_the_lowest_three_branches_in_100_nm_grains": 42, "lattice_thermal_diffusivity_mm2_per_s": 57, "isochoric_heat_capacity_MJ_per_m3_K": 1.64, "heat_carriers": {"median_free_path_nm": 230, "median_speed_km_per_s": 4.4, "median_lifetime_ps": 52, "percent_of_heat_capacity_that_carries_half_the_heat": 2.3}, "frequency_below_which_heat_is_carried_cm-1": {"50%": 100, "90%": 203}, "percent_of_heat_by_frequency_cm-1": {"0 to 50": 14, "50 to 75": 21, "75 to 100": 15, "100 to 125": 11, "125 to 150": 12, "150 to 175": 10, "175 to 200": 8, "200 to 225": 4, "225 to 250": 2, "over 250": 5}, "percent_of_heat_by_branch": {"1": 25, "2": 21, "3": 19, "4": 7, "5": 6, "6": 7, "7 to 18": 15}, "modes_that_carry_the_most_heat": [{"branch": 3, "at": "q = (1/17, 0, 0)", "equivalent_wavevectors": 6, "frequency_cm-1": 51, "speed_km_per_s": 8.7, "lifetime_ps": 230, "percent_of_heat": 3.6}, {"branch": 3, "at": "q = (1/17, 0, 1/7)", "equivalent_wavevectors": 6, "frequency_cm-1": 61, "speed_km_per_s": 7.8, "lifetime_ps": 300, "percent_of_heat": 3.1}, {"branch": 1, "at": "q = (1/17, 0, 0)", "equivalent_wavevectors": 6, "frequency_cm-1": 26, "speed_km_per_s": 4.6, "lifetime_ps": 520, "percent_of_heat": 2.2}, {"branch": 2, "at": "q = (1/17, 0, 0)", "equivalent_wavevectors": 6, "frequency_cm-1": 29, "speed_km_per_s": 5.0, "lifetime_ps": 410, "percent_of_heat": 2.1}, {"branch": 3, "at": "q = (0, 1/17, 1/7)", "equivalent_wavevectors": 6, "frequency_cm-1": 67, "speed_km_per_s": 8.5, "lifetime_ps": 140, "percent_of_heat": 1.8}, {"branch": 1, "at": "q = (0, 1/17, 1/7)", "equivalent_wavevectors": 6, "frequency_cm-1": 31, "speed_km_per_s": 4.0, "lifetime_ps": 490, "percent_of_heat": 1.4}, {"branch": 1, "at": "q = (1/17, 1/17, 1/7)", "equivalent_wavevectors": 12, "frequency_cm-1": 52, "speed_km_per_s": 5.0, "lifetime_ps": 190, "percent_of_heat": 1.4}, {"branch": 3, "at": "q = (1/17, 1/17, 1/7)", "equivalent_wavevectors": 12, "frequency_cm-1": 94, "speed_km_per_s": 8.1, "lifetime_ps": 74, "percent_of_heat": 1.3}], "heat_capacity_weighted_anharmonic_linewidth_percent_of_frequency": 0.29, "cubic_forces_at_classical_thermal_displacements_percent_of_harmonic": 15, "four_phonon_percent_of_heat_carrying_phonons_scattering": 8, "tunnelling_percent_of_conductivity": 0}, "ground_state": {"method": "r²SCAN", "program": "dft", "energy_above_hull_meV_per_atom": 58, "magnetic_order": "none"}, "notes_on_the_results": {"notes": ["The conductivity would be 9% higher without four-phonon scattering, and 1% lower in the relaxation-time approximation.", "Our own correction for the longest sound waves, which phono3py's mesh samples poorly, gives 9% of the conductivity.", "By the fitted force constants, the lowest optical mode at Γ is 100 cm⁻¹, moving the atoms mostly perpendicular to c, with 45% of its kinetic energy on P (35% on P1 and 11% on P2), 40% on Al (32% on Al1) and 15% on Si; and the lowest mode of the waves that double the cell, at A, is 66 cm⁻¹, moving the atoms mostly perpendicular to c, with 51% of its kinetic energy on Si (27% on Si2 and 25% on Si1), 27% on P (27% on P2) and 22% on Al (21% on Al2).", "A separate calculation of its harmonic spectrum, by frozen waves, found no imaginary mode at its own wavevectors."]}, "run_times": {"this_property": ["Drawing of randomly displaced supercells: 1 s on 4 vCPUs (Intel Xeon).", "r²SCAN single point, 176 runs: from 7 s (18 atoms, 18 k-points) to 22 s (30 atoms, 12 k-points) on 4 vCPUs (AMD EPYC), summing to 38 min.", "r²SCAN single point, 14 runs: from 5 s (18 atoms, 48 k-points) to 11 s (30 atoms, 20 k-points) on 16 vCPUs (AMD EPYC), summing to 1.9 min.", "r²SCAN DFPT permittivity and Born charges with their ground state (6 atoms, 144 k-points, 576-point k-mesh for the density and further k-points of its own for the field's response): 49 s on 4 vCPUs (AMD EPYC).", "phono3py and FourPhonon, phonon Boltzmann transport with three-phonon scattering and randomly sampled four-phonon processes, after a fit of force constants to given forces (6 atoms, 2,023 three-phonon q-points): 2.6 min on 16 vCPUs (Intel Xeon).", "Together these used 3.8 vCPU-hours."]}}